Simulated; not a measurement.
{"material": "amorphous SiO₂/largely crystalline HfO₂ with an oxide layer of 75% Al and 25% Ho", "family": "dipole layers between amorphous silica and largely crystalline hafnia", "design": {"dopant": "Al", "codopant": "Ho", "share": 25}, "added_cations_1e14_per_cm2": {"Al": 5.44, "Ho": 1.81}, "method": "Learned potentials made this structure. NEP89 quenched the two films, and PET-MAD relaxed them, and then, with every mass set to 25 u, melted the middle of the stack at 5000 K, held it at 3200 K for 4.5 ps, cooled it to 1400 K in 9 ps and then to 100 K, and relaxed it. r²SCAN in our DFT code at 500 eV (PAW, Γ point, dipole correction) then relaxed it for up to 12 steps, towards 0.12 eV/Å. Atoms tagged 0 stayed where the potentials put them, and those tagged 2 moved as one body. The undoped stacks' and crystalline oxides' values were calculated beforehand in our DFT code, with the same PAW files. A threshold shift is the vacuum step of a blank, which is the same stack with a layer of HfO₂, less this stack's. The learned potential is poor for open 4f shells, so it melted Y in place of Ho, and only the DFT relaxation tells the two apart. There Ho is trivalent, with its 4f electrons held in the core, so their levels are left out of the gap.", "check_against_measurements": "This method missed its check: for six elements, differences between mean shifts were 0.32 V off, where 0.25 was allowed and predicting no change gives 0.44. That supports a large change's direction, and not its size. The other quantities are unchecked. Measured with Al alone, in other stacks: +40 mV for each 10¹⁴/cm² (Suarez-Segovia et al., IEEE Electron Device Letters), and +0.12 V for 0.56 nm of its oxide (Zheng et al., IEEE Transactions on Electron Devices, 2022). No measured shift was compared for Ho.", "limits": "There is no silicon channel, gate metal or fixed charge, and the layer was put at the interface by hand. The potentials have no explicit long-range electrostatics. PET-MAD's energies favour large dipoles more than r²SCAN's do, so it probably exaggerates differences between layers. The slab's free faces can set its gap. The melt's height is fixed by an assumed volume for each oxide, which the added thickness mostly repeats.", "note": "This is one small glass. Its step scatters from glass to glass by 0.6 to 1.2 V, depending on the layer, so only the mean of many is a prediction. A state's shares are as our DFT code divides it among the atoms, and another division would give other shares.", "caution": "Some of these results are doubtful; see the notes after them.", "zero_of_the_shifts": "The blank only adds HfO₂ to HfO₂, which should shift nothing, yet its vacuum step lies 0.26 ± 0.05 V from that of the stack with no layer, for an unknown cause. So the zero of these shifts is unsure by about that much, and those from the blank were mostly more negative than the measured ones.", "threshold_shift_of_all_cells_V": {"mean": 0.084, "standard_error": 0.072, "cells": 127, "mean_from_the_stack_with_no_layer": 0.348}, "r2SCAN": {"vacuum_step_hafnia_less_silica_eV": -2.152, "slab_gap_eV": 4.217, "highest_filled_state_shares": {"Si": 0.03, "O": 0.95, "Hf": 0.01, "Al": 0.02, "Ho": 0.0}, "lowest_empty_state_shares": {"Si": 0.0, "O": 0.41, "Hf": 0.58, "Al": 0.0, "Ho": 0.01}, "threshold_shift_V": 0.626, "largest_force_left_eV_per_angstrom": 0.078, "dopants": {"Al": {"effective_coordination_number": 3.91, "oxygen_bond_angstrom": 1.771, "share_of_its_oxygens_on_Si": 0.58, "share_of_its_oxygens_on_Hf": 0.32}, "Ho": {"effective_coordination_number": 5.27, "oxygen_bond_angstrom": 2.213, "share_of_its_oxygens_on_Si": 0.56, "share_of_its_oxygens_on_Hf": 0.33}}, "Si_O_Si_bridges": 42, "oxygens_on_one_Si": 12, "O_O_bonds": 0}, "structure_from_the_learned_potentials": {"cell_angstrom": [10.5, 10.5, 29.0], "elements": "Si Si O O Si O Si O Si Si O O O O O O Si O O Si O O Si O O O O O Si O O O O Si O O Si Si O O Si O Si Si O O Si Si O O O O O O Si O O O O O O O Si O O Si O Si Si O O Si O O O Hf Hf O Hf Hf O Hf Hf O O O O O O Hf O O O O O O O O O Hf Hf O O O Hf Hf O O O Hf O O O O Hf O Hf O O Hf Hf O Hf Hf Hf Hf O O O O O Hf O Hf O O O O O Hf O O O Hf Al Al O O Al O O O O O Al O O O Al Ho O Al O Ho", "tags": "10101111000111100010000110110000000110011110001110101001110001100001000111221222111212212211122122212112111212222121112212112121112222112121112211111111111111111111", "positions_angstrom": [[9.784, 2.449, 12.201], [3.743, 7.962, 6.332], [9.789, 8.813, 13.471], [6.683, 7.696, 8.227], [9.958, 7.448, 12.484], [1.382, 7.92, 9.627], [6.296, 8.507, 11.349], [2.691, 5.601, 9.371], [7.82, 4.75, 7.385], [2.595, 2.684, 7.662], [5.491, 1.182, 6.499], [1.551, 2.842, 15.918], [6.387, 4.753, 12.545], [9.086, 1.038, 12.502], [6.18, 9.633, 10.191], [7.615, 5.301, 8.904], [2.109, 6.927, 8.642], [10.08, 1.79, 8.498], [6.3, 7.023, 10.622], [6.416, 6.373, 9.112], [4.412, 10.348, 8.461], [3.906, 3.559, 7.981], [4.159, 0.345, 6.924], [5.294, 9.842, 14.957], [7.547, 8.902, 12.241], [9.396, 4.462, 7.222], [4.185, 2.984, 12.642], [4.544, 1.039, 10.91], [6.806, 7.455, 6.616], [1.114, 6.364, 7.51], [6.284, 1.548, 8.995], [2.072, 2.208, 9.098], [2.573, 7.153, 5.48], [4.028, 4.717, 9.102], [5.128, 5.672, 8.449], [0.34, 2.182, 10.992], [10.467, 8.701, 9.612], [6.64, 1.864, 7.43], [7.368, 5.939, 6.36], [3.788, 5.602, 12.755], [0.36, 2.36, 14.899], [1.032, 7.151, 12.96], [4.412, 9.317, 13.708], [9.496, 8.738, 6.688], [3.752, 9.564, 6.032], [1.523, 3.654, 6.988], [4.562, 1.423, 12.49], [0.677, 1.436, 9.616], [4.642, 4.31, 10.54], [0.493, 5.216, 5.292], [8.746, 3.661, 11.879], [6.892, 3.44, 7.152], [0.229, 3.025, 13.448], [9.544, 8.254, 8.249], [1.056, 6.641, 5.918], [9.811, 8.097, 10.97], [0.458, 10.284, 9.752], [3.254, 8.208, 14.125], [3.296, 7.754, 7.897], [2.926, 1.389, 6.771], [8.011, 1.134, 7.032], [5.035, 8.635, 12.379], [4.773, 4.463, 12.176], [10.473, 7.84, 5.735], [5.292, 7.533, 6.0], [9.605, 1.288, 7.004], [10.063, 10.273, 6.622], [5.353, 0.396, 9.67], [0.107, 3.94, 6.284], [7.954, 8.522, 6.145], [10.096, 2.412, 5.896], [8.029, 4.776, 12.856], [3.097, 2.368, 19.659], [8.393, 5.701, 19.587], [1.832, 4.011, 21.891], [8.551, 0.509, 23.273], [6.885, 2.104, 18.398], [4.55, 7.515, 21.697], [3.305, 0.512, 23.282], [5.966, 2.261, 22.172], [6.684, 2.305, 16.001], [1.65, 9.191, 18.165], [1.614, 2.312, 18.226], [9.802, 4.014, 21.686], [5.609, 0.433, 18.133], [9.801, 0.512, 21.69], [4.601, 2.265, 23.649], [5.65, 9.217, 20.073], [4.55, 0.515, 21.694], [0.718, 5.762, 22.172], [0.394, 4.093, 18.129], [0.223, 0.726, 17.998], [8.354, 2.188, 19.819], [9.8, 7.513, 21.687], [1.831, 7.514, 21.892], [5.504, 3.7, 17.993], [9.849, 2.264, 23.646], [7.409, 9.263, 23.696], [7.408, 5.758, 23.701], [6.854, 9.221, 18.486], [5.966, 9.262, 22.174], [2.86, 4.203, 17.737], [8.083, 7.608, 17.945], [2.158, 2.262, 23.708], [9.489, 7.491, 19.568], [9.532, 0.494, 19.622], [0.393, 5.762, 20.083], [2.159, 9.262, 23.707], [0.42, 9.311, 19.907], [3.303, 7.512, 23.284], [7.08, 0.511, 21.881], [4.551, 4.019, 21.697], [1.83, 0.512, 21.894], [2.728, 0.53, 18.004], [0.718, 2.261, 22.176], [5.647, 2.254, 20.041], [6.917, 5.909, 18.153], [5.677, 5.688, 19.884], [9.85, 9.258, 23.647], [8.554, 7.508, 23.273], [9.501, 3.956, 19.545], [7.407, 2.259, 23.695], [4.149, 0.518, 19.548], [4.221, 7.512, 19.564], [0.717, 9.261, 22.175], [1.613, 5.824, 18.438], [7.081, 4.012, 21.882], [5.611, 7.549, 18.071], [4.215, 3.658, 15.299], [2.822, 7.486, 18.024], [7.077, 7.51, 21.889], [3.303, 4.012, 23.283], [9.849, 5.759, 23.644], [8.554, 4.009, 23.271], [3.103, 5.727, 19.844], [0.918, 9.225, 16.261], [4.6, 5.762, 23.658], [0.431, 2.263, 19.996], [2.157, 5.762, 23.703], [4.265, 4.037, 19.569], [0.324, 7.404, 18.124], [8.194, 3.722, 17.826], [4.602, 9.264, 23.653], [5.963, 5.759, 22.18], [5.59, 3.78, 16.199], [8.483, 10.037, 13.118], [3.153, 9.258, 19.758], [0.534, 0.771, 14.666], [2.718, 4.204, 15.863], [2.171, 5.692, 15.212], [5.992, 1.251, 13.216], [6.788, 5.074, 16.297], [8.296, 4.323, 14.368], [8.878, 6.225, 12.633], [6.384, 0.761, 14.833], [8.111, 0.372, 17.92], [7.941, 10.453, 14.778], [3.564, 0.21, 13.202], [8.169, 3.637, 15.944], [1.364, 9.345, 14.16], [8.358, 9.258, 19.868], [2.602, 6.467, 13.7], [9.497, 2.413, 15.818], [9.587, 0.076, 16.199]]}, "structure_after_r2SCAN": {"cell_angstrom": [10.5, 10.5, 29.0], "elements": "Si Si O O Si O Si O Si Si O O O O O O Si O O Si O O Si O O O O O Si O O O O Si O O Si Si O O Si O Si Si O O Si Si O O O O O O Si O O O O O O O Si O O Si O Si Si O O Si O O O Hf Hf O Hf Hf O Hf Hf O O O O O O Hf O O O O O O O O O Hf Hf O O O Hf Hf O O O Hf O O O O Hf O Hf O O Hf Hf O Hf Hf Hf Hf O O O O O Hf O Hf O O O O O Hf O O O Hf Al Al O O Al O O O O O Al O O O Al Ho O Al O Ho", "tags": "10101111000111100010000110110000000110011110001110101001110001100001000111221222111212212211122122212112111212222121112212112121112222112121112211111111111111111111", "positions_angstrom": [[9.656, 2.346, 12.07], [3.743, 7.962, 6.332], [9.672, 8.691, 13.398], [6.683, 7.696, 8.227], [9.837, 7.328, 12.411], [1.381, 7.911, 9.64], [6.207, 8.452, 11.291], [2.695, 5.606, 9.377], [7.82, 4.75, 7.385], [2.595, 2.684, 7.662], [5.491, 1.182, 6.499], [1.299, 2.54, 15.77], [6.277, 4.617, 12.543], [8.943, 0.925, 12.286], [6.187, 9.631, 10.185], [7.615, 5.301, 8.904], [2.109, 6.927, 8.642], [10.08, 1.79, 8.498], [6.22, 6.966, 10.611], [6.416, 6.373, 9.112], [4.412, 10.348, 8.461], [3.906, 3.559, 7.981], [4.159, 0.345, 6.924], [5.137, 9.646, 14.877], [7.467, 8.727, 12.197], [9.396, 4.462, 7.222], [4.053, 2.856, 12.555], [4.422, 0.948, 10.84], [6.806, 7.455, 6.616], [1.114, 6.364, 7.51], [6.284, 1.548, 8.995], [2.072, 2.208, 9.098], [2.573, 7.153, 5.48], [4.028, 4.717, 9.102], [5.128, 5.672, 8.449], [0.314, 2.146, 10.957], [10.46, 8.679, 9.596], [6.64, 1.864, 7.43], [7.368, 5.939, 6.36], [3.683, 5.455, 12.763], [0.1, 2.087, 14.76], [0.905, 7.007, 12.903], [4.264, 9.157, 13.612], [9.496, 8.738, 6.688], [3.752, 9.564, 6.032], [1.523, 3.654, 6.988], [4.405, 1.291, 12.415], [0.687, 1.412, 9.588], [4.608, 4.249, 10.523], [0.493, 5.216, 5.292], [8.619, 3.558, 11.754], [6.892, 3.44, 7.152], [0.05, 2.864, 13.369], [9.544, 8.254, 8.249], [1.056, 6.641, 5.918], [9.763, 8.032, 10.919], [0.454, 10.26, 9.741], [3.13, 8.026, 14.021], [3.296, 7.754, 7.897], [2.926, 1.389, 6.771], [8.011, 1.134, 7.032], [4.912, 8.556, 12.27], [4.67, 4.338, 12.15], [10.473, 7.84, 5.735], [5.292, 7.533, 6.0], [9.605, 1.288, 7.004], [10.063, 10.273, 6.622], [5.35, 0.386, 9.651], [0.107, 3.94, 6.284], [7.954, 8.522, 6.145], [10.096, 2.412, 5.896], [7.927, 4.652, 12.77], [2.751, 2.038, 19.402], [8.037, 5.377, 19.322], [1.427, 3.67, 21.6], [8.147, 0.168, 22.982], [6.575, 1.786, 18.129], [4.145, 7.174, 21.406], [2.9, 0.171, 22.991], [5.561, 1.92, 21.881], [6.459, 2.05, 15.804], [1.34, 8.875, 17.927], [1.296, 1.964, 17.977], [9.398, 3.673, 21.395], [5.312, 0.126, 17.847], [9.397, 0.171, 21.399], [4.196, 1.924, 23.358], [5.294, 8.892, 19.767], [4.146, 0.174, 21.403], [0.314, 5.421, 21.881], [0.097, 3.767, 17.862], [-0.05, 0.333, 17.756], [8.009, 1.851, 19.545], [9.395, 7.172, 21.396], [1.426, 7.172, 21.601], [5.24, 3.443, 17.746], [9.444, 1.923, 23.356], [7.004, 8.922, 23.405], [7.004, 5.416, 23.41], [6.522, 8.891, 18.179], [5.561, 8.921, 21.883], [2.59, 3.894, 17.525], [7.758, 7.275, 17.66], [1.754, 1.921, 23.417], [9.137, 7.164, 19.268], [9.176, 0.151, 19.33], [0.027, 5.441, 19.78], [1.755, 8.921, 23.416], [0.051, 8.964, 19.651], [2.899, 7.171, 22.993], [6.676, 0.17, 21.59], [4.146, 3.678, 21.406], [1.426, 0.171, 21.603], [2.446, 0.214, 17.716], [0.313, 1.92, 21.885], [5.287, 1.921, 19.746], [6.578, 5.576, 17.892], [5.306, 5.375, 19.621], [9.445, 8.917, 23.356], [8.15, 7.167, 22.982], [9.18, 3.642, 19.26], [7.003, 1.918, 23.404], [3.833, 0.199, 19.248], [3.88, 7.184, 19.273], [0.312, 8.92, 21.884], [1.288, 5.515, 18.145], [6.676, 3.671, 21.591], [5.278, 7.212, 17.787], [3.932, 3.279, 15.125], [2.503, 7.169, 17.747], [6.673, 7.168, 21.598], [2.899, 3.67, 22.992], [9.445, 5.418, 23.353], [8.149, 3.668, 22.98], [2.737, 5.416, 19.58], [0.744, 8.925, 15.992], [4.196, 5.421, 23.367], [0.064, 1.924, 19.709], [1.753, 5.421, 23.412], [3.911, 3.724, 19.277], [-0.005, 7.106, 17.836], [7.902, 3.437, 17.59], [4.198, 8.923, 23.362], [5.559, 5.418, 21.889], [5.336, 3.495, 15.952], [8.396, 9.931, 12.952], [2.809, 8.942, 19.483], [0.297, 0.518, 14.467], [2.466, 3.892, 15.676], [1.971, 5.436, 15.12], [5.834, 1.081, 13.11], [6.506, 4.789, 16.02], [8.25, 4.164, 14.26], [8.763, 6.103, 12.545], [6.219, 0.544, 14.696], [7.821, 0.035, 17.616], [7.773, 10.285, 14.569], [3.407, 0.06, 13.123], [7.948, 3.359, 15.747], [1.262, 9.175, 13.958], [7.989, 8.927, 19.584], [2.452, 6.296, 13.66], [9.24, 2.088, 15.663], [9.386, -0.311, 15.947]]}, "notes_on_the_results": {"known_limit": "Where our DFT code holds a lanthanide's 4f shell in the core, it uses pslibrary's PAW files with an added f projector. That projector was set by agreement with VASP, so a repeat in VASP isn't wholly independent. "}, "run_times": ["melt and quench of 2 cells with the learned potential PET-MAD, 64 runs (164 atoms): 3,241 to 6,886 s each on 4 vCPUs (AMD EPYC, Intel Xeon).", "r²SCAN relaxation in our DFT code, 128 runs (164 atoms): 120 to 968 s each on 16 vCPUs (AMD EPYC, Intel Xeon).", "HSE06 single point in our DFT code, 4 runs (164 atoms): 566 to 756 s each on 16 vCPUs (AMD EPYC, Intel Xeon)."]}